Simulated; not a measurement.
{"formula": "In4Sn3", "space_group": "P2_1/m", "property": "Mössbauer parameters", "of": {"nucleus": "119Sn"}, "method": {"name": "r²SCAN", "program": "dft", "known_error": "In our tests its isomer shifts missed 27 measured ones by 0.12 mm/s on average, and its splittings were typically a quarter off, and too large for tin(II)."}, "notes": ["The parameters are for atoms at rest. Velocities are for the γ ray of 23.87 keV. The splitting has the sign of eQVzz, for the excited level's tabulated quadrupole moment Q of −132 mb (Stone, IAEA, INDC(NDS)-0833, 2021). A site's number counts its element's sites in the structure's order.", "The isomer shift is against CaSnO₃ or SnO₂, from the density at the nucleus by a straight line that is fitted to the measured shifts of 27 sites. How well it ranks similar crystals hasn't been tested.", "Spin–orbit coupling is left out, which can move the gradients at and beside In and Sn. In our tests it moved some heavy elements' by next to nothing, and Bi's in Bi₂Se₃ by over half.", "The remaining notes are on the crystal's structure and ground state.", "r²SCAN puts grey tin, the reference for Sn, about 0.1 eV per atom too far below white tin, the metal (against the real difference in Mehl et al., arXiv:2010.07168). So a metal's formation energy can be about 0.1 eV too high for each Sn atom, as our fit to measured intermetallics also finds, with a wide scatter. That changes its energy above the hull only where elemental Sn is a competing phase."], "caution": "Some of these results are doubtful; see the notes after them.", "values": {"sites": {"Sn1": {"isomer_shift_mm_per_s": 2.52, "quadrupole_splitting_mm_per_s": null}, "Sn2": {"isomer_shift_mm_per_s": 2.52, "quadrupole_splitting_mm_per_s": 0.72, "Vzz_1e21_V_per_m2": -8.6, "asymmetry": 0.15, "Vzz_axis": "along b (towards a neighbouring In)"}, "Sn3": {"isomer_shift_mm_per_s": 2.52, "quadrupole_splitting_mm_per_s": null}}, "mean_isomer_shift_mm_per_s": 2.52}, "structure": {"cell": {"a": 8.519, "b": 6.031, "c": 8.536, "beta": 119.78}, "sites": [["In", "2e", 0.0009, 0.25, 0.4967], ["In", "2e", 0.4269, 0.25, 0.7861], ["In", "2e", 0.5713, 0.25, 0.2133], ["In", "2e", 0.7156, 0.25, 0.644], ["Sn", "2e", 0.1428, 0.25, 0.9344], ["Sn", "2e", 0.2851, 0.25, 0.3531], ["Sn", "2e", 0.8611, 0.25, 0.0726]], "relaxed_in": "r²SCAN", "starting_structure": "a calculated one from the Alexandria database"}, "ground_state": {"method": "r²SCAN", "program": "dft", "energy_above_hull_meV_per_atom": 57, "magnetic_order": "none"}, "notes_on_the_results": {"notes": ["At Sn1 the quadrupole splitting comes out as 0.51 mm/s in size. That isn't given as a value, since a coarser mesh of k-points changes it by 0.19 mm/s.", "At Sn2, a coarser mesh of k-points changes the quadrupole splitting by 0.06 mm/s.", "At Sn3 the quadrupole splitting comes out as 0.53 mm/s in size. That isn't given as a value, since a coarser mesh of k-points changes it by 0.19 mm/s.", "By Löwdin's projections, Sn2's valence shell holds 1.48 s and 2.42 p electrons, of which the p orbital along the axis of Vzz holds 0.87 electrons, and the two across it 0.78 each on average. These counts move charge from anions to cations, so they compare only between sites with like neighbours, and to about 0.03 electron. In our tests an imbalance of under 0.2 electron followed the gradient poorly. In a few test crystals an s electron was worth about +3.6 mm/s of shift, and a p electron −0.4.", "The remaining notes are on the crystal's structure and ground state.", "The crystal's relaxation began in space group P-1 with 14 atoms in the primitive cell, and ended within 0.03 Å of the higher symmetry of space group P2_1/m."]}, "run_times": {"this_property": ["r²SCAN single point with electric field gradients, 2 runs (14 atoms): 18 s (240 k-points) and 49 s (576 k-points) on 16 vCPUs (AMD EPYC).", "r²SCAN single point (14 atoms, 240 k-points): 36 s on 16 vCPUs (AMD EPYC).", "Together these used 27 vCPU-minutes."]}}